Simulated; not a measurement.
{"title": "Later ligand exchange, on β-Si₃N₄(0001) with 6.0 NH₂ and 6.0 NH per nm²: first SiH₂Cl₂ binds at N–H and loses Cl as HCl; and in this step the grafted group loses Cl as HCl to another N–H", "sort": "later ligand exchange", "process": "Steps of this sort occur in a precursor's half-cycle of atomic layer deposition. These molecules and this surface are one of many combinations that were calculated for comparison, and need not be a working process.", "equation": "N–H* + N–SiH₂Cl* → (N)₂SiH₂* + HCl", "notation": "A star marks what is bound to the surface. The atoms before a grafted atom count the surface's hydrogens that its ligands have taken, and it may be bonded to more.", "surface": "β-Si₃N₄(0001) with 6.0 NH₂ and 6.0 NH per nm², carrying the product of N–H* + SiH₂Cl₂ → N–SiH₂Cl* + HCl. Its Si atom is bonded to one NH of the face's own", "molecules": ["SiH₂Cl₂, dichlorosilane (DCS)", "HCl, hydrogen chloride"], "series": [{"series": "on several surfaces: first SiH₂Cl₂ binds at X–H and loses Cl as HCl; and in this step the grafted group loses Cl as HCl to another X–H", "what_changes": "the surface", "here": "β-Si₃N₄(0001) with 6.0 NH₂ and 6.0 NH per nm²"}, {"series": "on β-Si₃N₄(0001) with 6.0 NH₂ and 6.0 NH per nm²: first SiH₂L₂ binds at N–H and loses L as HL; and in this step the grafted group loses L as HL to another N–H", "what_changes": "the ligand L", "here": "Cl"}, {"series": "on β-Si₃N₄(0001) with 6.0 NH₂ and 6.0 NH per nm²: first a precursor of Si binds at N–H and loses Cl as HCl; and in this step the grafted group loses Cl as HCl to another N–H", "what_changes": "the rest of the precursor", "here": "SiH₂Cl₂"}, {"series": "on β-Si₃N₄(0001) with 6.0 NH₂ and 6.0 NH per nm²: SiH₂Cl₂ loses one Cl after another, the first as it arrives from the gas", "what_changes": "the number of ligands already lost", "here": 1}], "method": {"slab": "The slab was cut from the bulk crystal, with five atomic planes. Its lowest layers are held at the bulk's places, and their cut bonds are capped with H. Its top was annealed with the learned potential PET-MAD-S 1.6, and r²SCAN+rVV10 then chose among several forms. The cell has r²SCAN+rVV10's own lattice constants. The crystal's own narrow channels run straight through the slab, to its held back. For this record DFT relaxed all but the 60 held atoms of the slab's 162 (Si₄₆N₆₉H₄₆Cl), in a periodic cell of 13.16 by 13.16 Å at 120° (1.50 nm²) that is 25 Å high.", "dft": "Plane-wave PAW DFT in our DFT code, with a cutoff of 510 eV (around which the plane waves fade out), the Γ point alone, Gaussian smearing of 0.01 eV and a dipole correction. Each gas is one molecule in a box, at the same cutoff. Structures were converged on r²SCAN+rVV10's own forces, to 0.03 eV/Å unless a doubt says otherwise, by our optimiser, in which a learned potential only chooses the next point. Each energy is then a single point with a search for lower electronic states, magnetic ones included. The values in HSE06-D3(BJ), rev-vdW-DF2, RPBE and ωB97M-V are such single points on r²SCAN+rVV10's structures, and not those methods' own minima or saddles. RPBE has no dispersion term, so can put a state that dispersion binds, as it does a large adsorbed molecule, far too high.", "search": "Paths were searched with the potential PET-MAD (PET-MAD-S 1.6, learned from r²SCAN without spin), with D3(BJ) added. From 16 choices of reacting atoms it relaxed 271 poses with the bonds half made, tried to climb from 36 of them to saddles, and drove the bonds from 20 other starts, and found 47 paths, repeats included. The choices were of these sorts: at an NH bonded to two Si, with that group's own hydrogen; at an NH bonded to two Si, with the proton brought to an NH bonded to two Si; at an NH bonded to two Si, with the proton brought to an NH₂ bonded to one Si; at an NH₂ bonded to one Si, with that group's own hydrogen; at an NH₂ bonded to one Si, with the proton brought to an NH bonded to two Si; at an NH₂ bonded to one Si, with the proton brought to an NH₂ bonded to one Si. A second learned potential made 164 further searches for saddles. The path that is given began as the second potential's proposal. 9 of the lowest paths were then tried in DFT. The record gives one that runs downhill from the gas if there is one, and otherwise the lowest, preferring those without side reactions. Each saddle has a negative curvature in DFT, and was followed down on both sides. A lower path, or another reaction altogether, may exist.", "clusters": "A value “on a cluster” is the slab's in ωB97M-V, plus the named method's less ωB97M-V's on H14ClN3Si3, which is cut from each structure around the reacting atoms, with H on its 7 cut bonds. A gas is its own cluster. Those runs are our DFT code's, all-electron and scalar-relativistic, with the functionals in x2c-TZVPPall with added diffuse functions, and with no counterpoise correction. CCSD(T) is on restricted Hartree–Fock orbitals, with a frozen core and frozen natural orbitals, in x2c-TZVPPall, and MP2 adds the step to x2c-QZVPPall with diffuse functions, without extrapolating. Whatever the cluster leaves out, such as most of a molecule's binding by dispersion, stays the hybrid's. As a test of the cut, the change from r²SCAN+rVV10 to ωB97M-V in the barrier differs by 0.03 eV between cluster and slab, or 1% of that value.", "zero_point_terms": "They are harmonic, from the vibrations of 10 atoms at and around the reacting bonds, with all the others held. Each is for r²SCAN+rVV10's own states, and needn't suit a method whose value is between others. ", "warnings": "The optimiser's points go through the program's interface for dynamics, which can warn of a trajectory's energy whenever the search jumps to an unrelated structure. A real change of electronic state at a given structure shows against its single point, and is then listed as a doubt."}, "known_errors": ["This sort of step missed our check against measurements. Against 4 measured apparent activation energies, of silanes with silica's OH and of water with Al–CH₃, with zero-point terms added, r²SCAN+rVV10 was off by 0.27 eV on average (31% of their mean size), and too low in 2. On the same structures the error was 0.26 eV (30%) in HSE06-D3(BJ), 0.28 eV (33%) in rev-vdW-DF2, 0.48 eV (56%) in RPBE. Of 5 differences over 0.3 eV between those cases, r²SCAN+rVV10 had the right sign in 3, and was off by 0.45 eV (55%) on average. One reference was measured in supercritical CO₂, and one is our slope through two measured rates. No barrier of a metal precursor, or on a nitride, was checked. As a rough test of energies, one molecule's ligand exchanges in r²SCAN+rVV10 released this share of a whole cycle's measured heat, which includes the film's condensation: 72% for Al₂O₃.", "In 97 random steps of this kind, searched with one potential, a second search with twice the tries found a path more than 0.1 eV lower, or one with no barrier, in 16, where barriers averaged 0.9 eV. Three slower ones hadn't ended, and neither search can find a mechanism that wasn't among its routes.", "On our structures, mostly of non-metals, VASP's single points repeated 133 of r²SCAN+rVV10's barriers to 0.008 eV on average (1% of their mean size), and 159 reaction energies to 0.012 eV (1%). A finer k-mesh moved such values by under 0.01 eV on average (under 1%), and by 0.17 eV at most.", "Energies are electronic ones, extrapolated to no smearing, with no zero-point, thermal or entropy terms and no spin–orbit coupling. They hold for this slab and coverage, and the slab's size wasn't varied for this case."], "doubts": ["Some of these results are doubtful; see the notes after them."], "reacting_bonds": {"site_and_mechanism": "at an NH₂ bonded to one Si, with that group's own hydrogen", "bonds_to_form": ["Si159–N142"], "bonds_to_break": ["N142–H146", "Si159–Cl162"], "pairs_that_the_search_drew_together": ["H146–Cl162"]}, "outcome": "Three saddles were found on the path. The path's largest rise is from the surface before the step to the products apart.", "values": [{"quantity": "barrier", "definition": "The energy of saddle 1 less that of the surface before the step. It's the path's largest rise from a minimum to a later saddle.", "eV": {"r²SCAN+rVV10": 1.74, "CCSD(T) on a cluster": 1.82, "HSE06-D3(BJ)": 1.76, "rev-vdW-DF2": 1.66, "RPBE": 1.59, "ωB97M-V": 1.76}, "agreement": "The slab's 4 methods with dispersion span 0.10 eV, or 6% of r²SCAN+rVV10's value.", "zero_point_term_to_add_eV": {"r²SCAN+rVV10": 0.03}}, {"quantity": "reverse barrier, with further reactions", "definition": "The energy of saddle 1 less that of the path's end. It's the largest such rise on the way back from the path's end. It isn't that of the equation as written, since other bonds have changed too (in the path's end, H146–N150 formed).", "eV": {"r²SCAN+rVV10": 0.87, "CCSD(T) on a cluster": null, "HSE06-D3(BJ)": 0.9, "rev-vdW-DF2": 0.8, "RPBE": 0.5, "ωB97M-V": 0.84}, "agreement": "The slab's 4 methods with dispersion span 0.10 eV, or 11% of r²SCAN+rVV10's value.", "zero_point_term_to_add_eV": {"r²SCAN+rVV10": 0.04}}, {"quantity": "largest rise", "definition": "Each method's own largest rise from one state to a later one, between the reactants and the products, among the states that it calculated. In r²SCAN+rVV10 it's from the surface before the step to the products apart.", "eV": {"r²SCAN+rVV10": 1.93, "CCSD(T) on a cluster": 1.85, "HSE06-D3(BJ)": 1.93, "rev-vdW-DF2": 1.82, "RPBE": 1.6, "ωB97M-V": 1.86}, "agreement": "The slab's 4 methods with dispersion span 0.11 eV, or 6% of r²SCAN+rVV10's value.", "zero_point_term_to_add_eV": {"r²SCAN+rVV10": -0.14}}, {"quantity": "reaction energy", "definition": "The energy of the products apart less that of the surface before the step. It's negative where the step releases energy. The surface after was relaxed from this path's end, and may not be in its lowest form.", "eV": {"r²SCAN+rVV10": 1.93, "CCSD(T) on a cluster": 1.85, "HSE06-D3(BJ)": 1.93, "rev-vdW-DF2": 1.82, "RPBE": 1.53, "ωB97M-V": 1.86}, "agreement": "The slab's 4 methods with dispersion agree on the sign, and span 0.11 eV, or 6% of r²SCAN+rVV10's value. RPBE, without dispersion, has the same sign as r²SCAN+rVV10.", "zero_point_term_to_add_eV": {"r²SCAN+rVV10": -0.14}}, {"quantity": "reaction energy to the lowest product found", "definition": "The same equation's energy, to the lowest product of a separate search over sites and conformers, which a learned potential proposed and DFT relaxed. No path to that product was calculated. This case's series take this value. Its route or site, before it relaxed: at an NH bonded to two Si, with that group's own hydrogen. In it N101 is bonded to Si65, Si89 and Si159; Si159 is bonded to H160, H161, N134 and N101.", "eV": {"r²SCAN+rVV10": 1.18, "HSE06-D3(BJ)": 1.14, "rev-vdW-DF2": 1.15, "RPBE": 1.13, "ωB97M-V": 1.08}, "agreement": "The slab's 4 methods with dispersion agree on the sign, and span 0.10 eV, or 8% of r²SCAN+rVV10's value. RPBE, without dispersion, has the same sign as r²SCAN+rVV10."}, {"quantity": "reaction energy before anything leaves, with further reactions", "definition": "The energy of the path's end less that of the surface before the step. At the path's end the acid is a salt, with its proton on N150, 1.9 Å from the halide. It isn't that of the equation as written, since other bonds have changed too (in the path's end, H146–N150 formed).", "eV": {"r²SCAN+rVV10": 0.87, "CCSD(T) on a cluster": null, "HSE06-D3(BJ)": 0.85, "rev-vdW-DF2": 0.85, "RPBE": 1.09, "ωB97M-V": 0.92}, "agreement": "The slab's 4 methods with dispersion agree on the sign, and span 0.07 eV, or 8% of r²SCAN+rVV10's value. RPBE, without dispersion, has the same sign as r²SCAN+rVV10.", "zero_point_term_to_add_eV": {"r²SCAN+rVV10": -0.01}}, {"quantity": "desorption energy of what leaves, with further reactions", "definition": "The energy of the products apart less that of the path's end. It includes the surface's relaxation afterwards, and no barrier to it was searched for. At the path's end the acid is a salt, with its proton on N150, 1.9 Å from the halide. It isn't that of the equation as written, since other bonds have changed too (in the path's end, H146–N150 formed).", "eV": {"r²SCAN+rVV10": 1.06, "CCSD(T) on a cluster": null, "HSE06-D3(BJ)": 1.08, "rev-vdW-DF2": 0.96, "RPBE": 0.44, "ωB97M-V": 0.94}, "agreement": "The slab's 4 methods with dispersion agree on the sign, and span 0.14 eV, or 13% of r²SCAN+rVV10's value. RPBE, without dispersion, has the same sign as r²SCAN+rVV10.", "zero_point_term_to_add_eV": {"r²SCAN+rVV10": -0.13}}], "rate_constants": {"about": "log₁₀ of rates in s⁻¹ over one saddle at one site, by harmonic transition-state theory. Each takes its method's energies, and r²SCAN+rVV10's quantum vibrations of the atoms that the zero-point terms cover, with those under 50 cm⁻¹ raised to that. The spread is that of the methods with dispersion. It isn't the whole error, since tunnelling, other paths, anharmonic motion and the other atoms' entropy are left out. None is given where a barrier is too low for the theory, or from a molecule that the method binds by under 3kT. They haven't been checked against measurements, and aren't rates of growth or etching.", "tables": [{"of": "From the surface before the step over saddle 1. The products lie above this saddle, so the whole step can be far slower.", "rates": [{"celsius": 100, "log10_per_second": {"r²SCAN+rVV10": -12.0, "CCSD(T) on a cluster": -13.0, "HSE06-D3(BJ)": -12.2, "rev-vdW-DF2": -10.8, "RPBE": -10.0, "ωB97M-V": -12.2}, "spread_in_decades": 2.2}, {"celsius": 200, "log10_per_second": {"r²SCAN+rVV10": -6.9, "CCSD(T) on a cluster": -7.7, "HSE06-D3(BJ)": -7.1, "rev-vdW-DF2": -6.0, "RPBE": -5.4, "ωB97M-V": -7.1}, "spread_in_decades": 1.7}, {"celsius": 300, "log10_per_second": {"r²SCAN+rVV10": -3.7, "CCSD(T) on a cluster": -4.3, "HSE06-D3(BJ)": -3.8, "rev-vdW-DF2": -2.9, "RPBE": -2.4, "ωB97M-V": -3.8}, "spread_in_decades": 1.4}, {"celsius": 400, "log10_per_second": {"r²SCAN+rVV10": -1.4, "CCSD(T) on a cluster": -1.9, "HSE06-D3(BJ)": -1.5, "rev-vdW-DF2": -0.7, "RPBE": -0.3, "ωB97M-V": -1.5}, "spread_in_decades": 1.2}]}]}, "notes": ["CCSD(T) on a cluster gave no energy for the path's end. Its cluster would reach round the periodic cell."], "states": {"about": "All of these are r²SCAN+rVV10's, unless a key names another method. An atom's number is its place in the cell, and a bonded neighbour is any atom within about 1.3 times the sum of the covalent radii, which at a saddle can be a mere contact. Energies count from the surface before the step, with any arriving gas far away. An imaginary wavenumber is from DFT's curvature along a direction that the optimiser's model gave, so its size is a lower limit. Stiff vibrations are the harmonic ones above 1300 cm⁻¹, of the atoms around the reacting bonds alone. A slab's gap and edges are those of the whole thin slab at its k-points, surface states and underside included, so they aren't the material's own. Where a molecule has no bound empty level, its LUMO is a state of its box. The dipole is the whole cell's, and is positive where its positive end is on top.", "in_order": [{"state": "the surface before the step", "is": "a minimum", "energy_eV": 0.0, "lengths_Å": {"Si159–N142": 4.21, "N142–H146": 1.01, "Si159–Cl162": 2.09, "H146–Cl162": 4.5}, "stiff_vibrations_per_cm": [1537, 2237, 2238, 3297, 3534, 3632], "bonded_neighbours_Å": {"N142": "H148 1.01, H146 1.01, Si89 1.72", "H146": "N142 1.01", "Si159": "H161 1.48, H160 1.48, N134 1.68, Cl162 2.09", "Cl162": "Si159 2.09"}, "bader_charges_e": {"N142": -1.58, "H146": 0.37, "Si159": 2.97, "Cl162": -0.81}, "gap_eV": {"r²SCAN+rVV10": 3.99, "HSE06-D3(BJ)": 4.49}, "band_edges_from_the_vacuum_eV": {"r²SCAN+rVV10": {"highest_filled": -4.71, "lowest_empty": -0.71}, "HSE06-D3(BJ)": {"highest_filled": -5.3, "lowest_empty": -0.81}}, "dipole_e_Å": 0.38}, {"state": "the path's start", "is": "a minimum", "energy_eV": 0.01, "lengths_Å": {"Si159–N142": 4.14, "N142–H146": 1.01, "Si159–Cl162": 2.09, "H146–Cl162": 2.86}}, {"state": "saddle 1", "is": "a saddle", "energy_eV": 1.74, "lengths_Å": {"Si159–N142": 2.08, "N142–H146": 1.02, "Si159–Cl162": 2.36, "H146–Cl162": 2.79}, "angles_deg": {"H146–N142–Si159": 99, "Cl162–Si159–N142": 77}, "imaginary_wavenumber_per_cm": 105, "stiff_vibrations_per_cm": [1586, 2163, 2217, 3437, 3502, 3552], "bonded_neighbours_Å": {"N142": "H146 1.02, H148 1.02, Si89 1.80, Si159 2.08", "H146": "N142 1.02", "Si159": "H161 1.48, H160 1.48, N134 1.81, N142 2.08, Cl162 2.36", "Cl162": "Si159 2.36"}, "bader_charges_e": {"N142": -1.6, "H146": 0.4, "Si159": 2.9, "Cl162": -0.79}, "gap_eV": {"r²SCAN+rVV10": 4.05, "HSE06-D3(BJ)": 4.72}, "dipole_e_Å": -0.3}, {"state": "intermediate 1", "is": "a minimum", "energy_eV": 1.68, "lengths_Å": {"Si159–N142": 1.97, "N142–H146": 1.02, "Si159–Cl162": 2.42, "H146–Cl162": 2.6}}, {"state": "saddle 2", "is": "a saddle", "energy_eV": 1.7, "lengths_Å": {"Si159–N142": 1.93, "N142–H146": 1.03, "Si159–Cl162": 2.72, "H146–Cl162": 2.25}, "angles_deg": {"H146–N142–Si159": 98, "Cl162–Si159–N142": 72}, "imaginary_wavenumber_per_cm": 60, "stiff_vibrations_per_cm": [1577, 2264, 2334, 3258, 3454, 3560], "bonded_neighbours_Å": {"N142": "H148 1.02, H146 1.03, Si89 1.81, Si159 1.93", "H146": "N142 1.03", "Si159": "H161 1.46, H160 1.47, N134 1.79, N142 1.93", "Cl162": "none"}, "bader_charges_e": {"N142": -1.69, "H146": 0.46, "Si159": 2.94, "Cl162": -0.8}, "gap_eV": {"r²SCAN+rVV10": 4.25, "HSE06-D3(BJ)": 4.88}, "dipole_e_Å": -0.63}, {"state": "intermediate 2", "is": "a minimum", "energy_eV": 0.84, "lengths_Å": {"Si159–N142": 1.89, "N142–H146": 1.07, "Si159–Cl162": 4.31, "H146–Cl162": 1.98}}, {"state": "saddle 3", "is": "a saddle", "energy_eV": 1.67, "lengths_Å": {"Si159–N142": 1.78, "N142–H146": 3.01, "Si159–Cl162": 4.69, "H146–Cl162": 1.28}, "angles_deg": {"H146–N142–Si159": 124, "Cl162–Si159–N142": 50}, "imaginary_wavenumber_per_cm": 247, "stiff_vibrations_per_cm": [2155, 2210, 2911, 3511, 3568], "bonded_neighbours_Å": {"N142": "H148 1.02, Si89 1.74, Si159 1.78", "H146": "Cl162 1.28", "Si159": "H161 1.48, H160 1.49, N134 1.77, N142 1.78", "Cl162": "H146 1.28"}, "bader_charges_e": {"N142": -1.96, "H146": 0.31, "Si159": 3.0, "Cl162": -0.32}, "gap_eV": {"r²SCAN+rVV10": 3.95, "HSE06-D3(BJ)": 4.51}, "dipole_e_Å": 0.27}, {"state": "the path's end", "is": "a minimum", "energy_eV": 0.87, "lengths_Å": {"Si159–N142": 1.76, "N142–H146": 4.74, "Si159–Cl162": 4.7, "H146–Cl162": 1.89}, "stiff_vibrations_per_cm": [1314, 2160, 2197, 2397, 3555, 3578], "bonded_neighbours_Å": {"N142": "H148 1.01, Si89 1.73, Si159 1.76", "H146": "N150 1.08", "Si159": "H161 1.48, H160 1.49, N142 1.76, N134 1.77", "Cl162": "none"}, "bader_charges_e": {"N142": -1.98, "H146": 0.5, "Si159": 3.01, "Cl162": -0.77}, "gap_eV": {"r²SCAN+rVV10": 4.19, "HSE06-D3(BJ)": 4.74}, "dipole_e_Å": -0.06, "other_bonds_since_the_reactants": "H146–N150 formed"}, {"state": "the surface after the step", "is": "a minimum", "lengths_Å": {"Si159–N142": 1.77}, "stiff_vibrations_per_cm": [2144, 2200, 3520, 3570], "bonded_neighbours_Å": {"N142": "H148 1.01, Si89 1.74, Si159 1.77", "Si159": "H161 1.48, H160 1.50, N134 1.77, N142 1.77"}, "bader_charges_e": {"N142": -1.96, "Si159": 3.0}, "gap_eV": {"r²SCAN+rVV10": 3.96, "HSE06-D3(BJ)": 4.45}, "band_edges_from_the_vacuum_eV": {"r²SCAN+rVV10": {"highest_filled": -4.62, "lowest_empty": -0.66}, "HSE06-D3(BJ)": {"highest_filled": -5.2, "lowest_empty": -0.75}}, "dipole_e_Å": 0.45}, {"state": "the leaving gas", "is": "a molecule of HCl", "lengths_Å": {"H146–Cl162": 1.28}, "stiff_vibrations_per_cm": [2972], "bonded_neighbours_Å": {"H146": "Cl162 1.28", "Cl162": "H146 1.28"}, "bader_charges_e": {"H146": 0.29, "Cl162": -0.29}, "homo_lumo_gap_eV": {"r²SCAN+rVV10": 7.77, "HSE06-D3(BJ)": 8.29}}]}, "structures": {"about": "Positions in Å of the reacting groups and the atoms that hold them, with the vacuum along +z. The slab is periodic in its plane, so two bonded atoms may be printed a cell apart. The minima and saddles are r²SCAN+rVV10's.", "the path's start": "Si89 10.48 0.24 13.03; N134 8.53 -2.47 14.44; N142 10.91 1.15 14.42; H146 10.50 0.81 15.28; H148 11.90 1.34 14.55; N150 13.30 5.10 14.43; Si159 8.69 -1.95 16.03; H160 8.14 -2.94 16.98; H161 8.09 -0.62 16.26; Cl162 10.68 -1.70 16.64", "saddle 1": "Si89 10.40 0.15 12.94; N134 8.89 -2.01 14.52; N142 10.64 0.40 14.70; H146 10.24 1.25 15.11; H148 11.60 0.40 15.05; N150 13.29 5.08 14.44; Si159 9.62 -1.00 15.84; H160 9.95 -2.23 16.61; H161 8.53 -0.12 16.30; Cl162 11.12 -0.06 17.41", "saddle 2": "Si89 10.41 0.16 12.92; N134 8.89 -2.02 14.53; N142 10.67 0.44 14.70; H146 10.39 1.31 15.18; H148 11.62 0.32 15.03; N150 13.28 5.08 14.44; Si159 9.51 -0.78 15.67; H160 10.33 -1.61 16.57; H161 8.32 -0.05 16.09; Cl162 10.36 1.13 17.42", "saddle 3": "Si89 10.45 0.19 12.99; N134 8.84 -1.96 14.57; N142 10.62 0.53 14.69; H146 11.08 3.36 15.61; H148 11.55 0.56 15.08; N150 13.27 5.07 14.43; Si159 9.51 -0.60 15.48; H160 10.29 -1.24 16.58; H161 8.42 0.16 16.14; Cl162 11.03 3.61 16.87", "the path's end": "Si89 10.45 0.17 13.01; N134 8.83 -2.00 14.56; N142 10.57 0.46 14.71; H146 12.67 4.71 14.80; H148 11.42 0.73 15.19; N150 13.38 5.45 14.46; Si159 9.50 -0.67 15.52; H160 10.27 -1.33 16.61; H161 8.39 0.07 16.19; Cl162 11.22 3.70 15.47"}, "notes_on_the_results": {"doubts": ["By the path's end, H146–N150 formed too. The equation doesn't show that, and the energies include it.", "The step draws N134 and N142, which are to hold Si159, from 4.3 to 3.1 Å apart. Its energies include any strain of that, and may be far lower at a closer pair.", "This path's product lies 0.7 eV above the lowest that was found in r²SCAN+rVV10, so the rise to it is this path's alone, and the step's may be far lower."]}, "run_times": ["search for the lowest product with the learned potential PET-MAD and D3(BJ), 2 runs (162 to 164 atoms): 516 to 816 s each on 16 vCPUs (AMD EPYC, Intel Xeon).", "first guesses at the step's saddles with the learned potential PET-MAD and D3(BJ), 2 runs (162 to 164 atoms): 552 to 681 s each on 16 vCPUs (AMD EPYC, Intel Xeon).", "relaxations with a learned potential, and not DFT, 2 runs (160 to 162 atoms): 18 to 44 s each on one shared H100.", "checks of the proposed structures with the learned potential PET-MAD and D3(BJ), 3 runs (162 to 164 atoms): 33 to 267 s each on 8 vCPUs (AMD EPYC, Intel Xeon).", "r²SCAN+rVV10 relaxation in our DFT code, with the learned potential PET-MAD choosing the steps, 9 runs (159 to 162 atoms): 31 to 86 s each on 16 vCPUs (AMD EPYC, Intel Xeon).", "r²SCAN+rVV10 single point in our DFT code, with a search for lower electronic states, 16 runs (159 to 162 atoms): 38 to 168 s each on 16 vCPUs (AMD EPYC, Intel Xeon).", "r²SCAN+rVV10 relaxation of a molecule in our DFT code, with the learned potential PET-MAD choosing the steps, 2 runs (2 to 5 atoms): 16 to 23 s each on 8 vCPUs (AMD EPYC).", "r²SCAN+rVV10 single point of a molecule in our DFT code, with a search for lower electronic states, 2 runs (2 to 5 atoms): 19 s each on 8 vCPUs (AMD EPYC).", "search for the step's paths with the learned potential PET-MAD and D3(BJ) (162 atoms): 14,963 s on 16 vCPUs (AMD EPYC).", "searches for saddles and their ends with a learned potential, and not DFT, 3 runs (162 atoms): 32 to 416 s each on one shared H100.", "turning groups about their bonds, with no energies: 4 s on 4 vCPUs (AMD EPYC).", "r²SCAN+rVV10 search for saddles and their ends in our DFT code, with the learned potential PET-MAD choosing the steps (162 atoms): 2,948 s on 16 vCPUs (AMD EPYC).", "rev-vdW-DF2 single point in our DFT code, with a search for lower electronic states, 2 runs (160 to 162 atoms): 44 to 51 s each on 16 vCPUs (AMD EPYC).", "RPBE single point in our DFT code, with a search for lower electronic states, 2 runs (160 to 162 atoms): 37 to 39 s each on 16 vCPUs (AMD EPYC).", "HSE06-D3(BJ) single point in our DFT code, with a search for lower electronic states (160 atoms): 15 s on one H200.", "ωB97M-V single point in our DFT code, with a search for lower electronic states (160 atoms): 27 s on one H200.", "rev-vdW-DF2 single point of a molecule in our DFT code, with a search for lower electronic states (2 atoms): 15 s on 8 vCPUs (AMD EPYC).", "RPBE single point of a molecule in our DFT code, with a search for lower electronic states (2 atoms): 9 s on 8 vCPUs (AMD EPYC).", "HSE06-D3(BJ) single point of a molecule in our DFT code, with a search for lower electronic states (2 atoms): 18 s on 8 vCPUs (AMD EPYC).", "ωB97M-V single point of a molecule in our DFT code, with a search for lower electronic states (2 atoms): 36 s on 8 vCPUs (AMD EPYC).", "HSE06-D3(BJ) single point in our DFT code, with a search for lower electronic states (162 atoms): 20 s on one H100.", "ωB97M-V single point in our DFT code, with a search for lower electronic states (162 atoms): 31 s on one H100.", "rev-vdW-DF2 single points on 5 structures in our DFT code, with a search for lower electronic states (162 atoms): 237 s on 16 vCPUs (AMD EPYC).", "RPBE single points on 5 structures in our DFT code, with a search for lower electronic states (162 atoms): 153 s on 16 vCPUs (AMD EPYC).", "HSE06-D3(BJ) single points on 5 structures in our DFT code, with a search for lower electronic states (162 atoms): 62 s on one H200.", "ωB97M-V single points on 5 structures in our DFT code, with a search for lower electronic states (162 atoms): 142 s on one H100.", "r²SCAN+rVV10 force constants by finite differences in our DFT code, 6 runs (160 to 162 atoms): 504 to 675 s each on 16 vCPUs (AMD EPYC, Intel Xeon).", "r²SCAN+rVV10 force constants by finite differences in our DFT code (2 atoms): 41 s on 8 vCPUs (Intel Xeon).", "single points of a molecule or a capped cluster in HSE06-D3(BJ), ωB97M-V, r²SCAN+rVV10, in a triple-zeta basis, in our DFT code, 6 runs (2 to 21 atoms): 7 to 33 s each on 8 vCPUs (AMD EPYC, Intel Xeon).", "CCSD(T) of a molecule or a capped cluster in a triple-zeta basis, with MP2 in a quadruple-zeta one, in our DFT code, 5 runs (19 to 21 atoms): 44 to 165 s each on 16 vCPUs (AMD EPYC, Intel Xeon).", "CCSD(T) of a molecule or a capped cluster in a triple-zeta basis, with MP2 in a quadruple-zeta one, in our DFT code (2 atoms): 7 s on 8 vCPUs (AMD EPYC)."]}